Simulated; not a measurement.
{"material": "amorphous MgAl₂O₄", "defect": "Zr in place of Al", "method": "These results are calculated by density functional theory, in the hybrid HSE06 unless a key names another functional. The film is modelled by 6 periodic cells, with no surface, which were chosen from 8 for a low energy and a wide gap. First the learned potential PET-MAD-S 1.6 quenched them from the melt at about 60 K/ps, with springs to keep hot anions from pairing. r²SCAN then aged each by keeping whichever of over 100 local disturbances lowered it, and r²SCAN+rVV10 relaxed it to zero stress. Plain r²SCAN then relaxed its atoms once more. Each site is a random Al atom of a cell. The film only relaxes about the defect, and isn't melted or annealed with it, so an impurity that was there during growth may be bonded otherwise. Our plane-wave PAW DFT code relaxed each charge at fixed volume and spin, first in r²SCAN (500 eV) from distorted starts and from the neighbouring charges' structures, and then in HSE06 (450 eV) from the best of those, at the k-point (¼, ¼, ¼), with Γ too for the band edges. Spin–orbit coupling and zero-point motion are left out. Charged cells have Kumagai and Oba's correction, and vertical levels that of Gake et al., both in our own code, with the film's dielectric constants from perturbation theory in r²SCAN, at Γ in one to three of its cells.", "known_error": "In our tests, mostly on vacancies, H and main-group guests in oxides and nitrides, a site's thermodynamic level in HSE06 moved by 0.05 eV in VASP at the same structures (root mean square), by 0.2 in a cell four times as large, and by 0.2 with 60% more starts, which moved a mean of six sites by 0.1. Most hardly moved, and a few by 1 eV or more. Those starts moved HSE06's vertical levels by 0.4 eV, and formation energies in both HSE06 and r²SCAN by 0.2, apart from two sites in Si₃N₄. Where we compared them, HSE06's gaps of such cells lay from about 1.5 eV under measured ones (SiO₂ and AlN) to about 1 over (Nb₂O₅), so whether a level near an edge is in a real film's gap isn't settled.", "check_against_measurements": "In HSE06, eleven vertical levels in amorphous oxides were 0.9 eV from measured absorption, photoemission and detrapping energies (root mean square), which misses our bar of 0.6, though an absorption also has the attraction that these leave out. The error in a change was 1.2 eV, against 2.1 for predicting none. HSE06's thermodynamic levels in two silicate glasses failed against redox potentials in melts: under 80% of pairs were in order, and changes were worse than predicting none. A melt compensates each charge and these cells don't, and the errors follow the defect's charge, by about 1 eV for each unit.", "definitions": "A level is the Fermi level at which two relaxed charges are equal in energy, whatever barrier lies between them. A vertical level keeps the atoms of its first charge, and has no attraction between electron and hole. Each method's edges are its own highest filled and lowest empty levels of the same cell with nothing added. They can be tail states, and they and the film's own traps can lie on the miscoordinated atoms that a fast quench leaves. U is the level at which a charge gains an electron less that at which it loses one. It is given only at sites where every carrier is on or beside the defect, and the spin on the Zr changes in both steps with no bond between anions made or broken, so its mean needn't be the difference of the mean levels. A carrier counts as spread if under about half of it lies in a sphere of 15 atoms' volume. So small a cell can't hold a shallow, hydrogen-like state. A state with no unpaired electron is spin-restricted. Each method has its own state of each charge, which is the lowest that it found, except that one with a spread carrier has to be 0.7 eV lower to count, and one with a carrier trapped elsewhere 0.5 eV. Charges that weren't tried can be lower, as the film itself can trap further carriers. A bond is any contact within 0.45 Å of the covalent radii's sum that no third atom bridges at over 80°. Formation energies have the Fermi level at the method's own valence edge, and exchange atoms with ω-Zr and fcc Al. They leave out what the glass itself gained, where undoing the defect shows a gain. If the Zr held all the change, its formal valence would be the charge plus 3. An atom's spin or share is that in its Voronoi cell.", "charges_tried": ["+1", "0", "−1"], "site": "1 of 6", "place_angstrom": [0.88, 9.59, 0.73], "bonds_of_the_Al_that_was_there_in_r2scan": "O at 1.73, O at 1.76, O at 1.77, O at 1.83 Å", "the_host_cells_atoms_by_number_of_bonds_in_r2scan": {"Al": {"4": 15, "5": 14, "6": 1}, "Mg": {"4": 8, "5": 6, "6": 1}, "O": {"2": 1, "3": 34, "4": 25}}, "structure_before_relaxing_made_from_the_r2scan_host": {"lattice_angstrom": [[10.447, 0.019, -0.04], [0.021, 10.266, 0.181], [-0.04, 0.179, 10.483]], "positions_angstrom": {"Al1": [1.26, 9.81, 3.85], "Al2": [0.5, 5.47, 6.06], "Al3": [9.5, 1.02, 5.87], "Al4": [7.28, 7.59, 9.92], "Al5": [8.82, 6.41, 8.09], "Al6": [5.81, 3.59, 3.94], "Al7": [3.01, 1.25, 1.59], "Al8": [2.69, 9.31, 6.82], "Al9": [2.61, 4.46, 4.42], "Al10": [8.78, 2.96, 1.05], "Al11": [8.59, 1.31, 3.38], "Al12": [6.08, 1.05, 8.55], "Al13": [-0.02, 8.35, 6.32], "Al14": [10.11, 1.51, 8.99], "Al15": [6.67, 5.59, 6.21], "Al16": [2.53, 4.34, 1.5], "Al17": [4.44, 6.99, 9.82], "Al18": [10.18, 4.74, 2.85], "Al19": [4.85, 5.85, 2.76], "Al20": [2.59, 7.57, 1.63], "Al21": [6.97, 7.8, 2.28], "Al22": [10.04, 7.88, 3.13], "Al23": [8.16, 9.79, 7.99], "Al24": [4.93, 3.29, 6.98], "Al25": [8.31, 9.95, 0.69], "Al26": [6.52, 5.01, 0.51], "Al27": [3.02, 1.26, 8.93], "Al28": [1.56, 2.87, 6.96], "Al29": [5.95, 0.3, 2.87], "Mg30": [8.68, 3.75, 5.47], "Mg31": [3.55, 6.3, 6.71], "Mg32": [9.9, 6.55, 0.6], "Mg33": [7.75, 8.5, 5.01], "Mg34": [5.0, 9.57, 0.45], "Mg35": [0.29, 4.43, 9.39], "Mg36": [1.4, 7.34, 9.02], "Mg37": [5.56, 8.5, 7.25], "Mg38": [3.33, 4.59, 9.17], "Mg39": [4.09, 8.54, 4.29], "Mg40": [5.49, 2.54, 1.22], "Mg41": [0.75, 2.35, 4.04], "Mg42": [7.63, 3.83, 8.84], "Mg43": [6.4, 1.0, 5.35], "Mg44": [3.48, 1.31, 4.71], "O45": [8.1, 4.94, 7.19], "O46": [8.33, 7.61, 3.38], "O47": [6.29, 2.11, 3.04], "O48": [1.29, 7.9, 0.38], "O49": [3.16, 6.56, 8.63], "O50": [5.9, 4.55, 2.19], "O51": [6.51, 10.25, 7.29], "O52": [3.9, 7.97, 0.52], "O53": [0.26, 6.43, 2.46], "O54": [2.41, 2.96, 5.32], "O55": [3.41, 2.98, 7.92], "O56": [8.26, 8.09, 8.47], "O57": [1.31, 1.8, 8.44], "O58": [5.7, 8.05, 9.17], "O59": [10.15, 0.65, 4.17], "O60": [3.54, 2.92, 1.36], "O61": [8.13, 1.91, 5.16], "O62": [8.53, 8.11, 0.65], "O63": [0.98, 4.48, 7.48], "O64": [10.07, 4.85, 4.65], "O65": [2.24, 0.46, 0.18], "O66": [4.96, 10.26, 4.51], "O67": [8.47, 1.17, 1.51], "O68": [6.98, 4.56, 4.82], "O69": [6.47, 6.74, 0.97], "O70": [3.47, 0.06, 7.75], "O71": [7.61, 5.84, 9.54], "O72": [6.65, 9.45, 1.67], "O73": [9.95, 10.44, 10.28], "O74": [6.72, 7.32, 6.18], "O75": [9.02, 9.45, 6.33], "O76": [9.4, 4.67, 1.2], "O77": [1.54, 4.07, 2.99], "O78": [4.29, 4.69, 4.03], "O79": [7.11, 3.31, 0.3], "O80": [9.12, 1.01, 7.67], "O81": [9.45, 2.94, 2.91], "O82": [1.84, 4.65, 10.42], "O83": [4.72, 1.17, 9.65], "O84": [0.08, 2.43, 6.05], "O85": [3.9, 8.13, 6.25], "O86": [7.34, 0.18, 9.45], "O87": [1.24, 8.59, 7.5], "O88": [9.44, 2.98, 9.72], "O89": [2.2, 10.16, 5.4], "O90": [4.61, 0.6, 1.73], "O91": [6.28, 2.67, 7.94], "O92": [7.46, 10.18, 4.02], "O93": [10.21, 6.29, 9.2], "O94": [5.47, 7.4, 3.31], "O95": [2.14, 5.79, 5.45], "O96": [2.59, 8.63, 3.02], "O97": [5.09, 2.52, 5.4], "O98": [3.23, 5.92, 1.98], "O99": [0.41, 8.31, 4.65], "O100": [2.06, 1.15, 3.04], "O101": [4.9, 5.28, 10.12], "O102": [0.18, 9.35, 2.34], "O103": [5.09, 5.05, 6.88], "O104": [9.89, 6.76, 6.63], "Zr105": [0.88, 9.59, 0.73]}}, "gap_in_hse06_ev": 5.34, "gap_in_r2scan_ev": 4.27, "levels": [{"charges": "+1/0", "above_valence_edge_in_hse06_ev": 5.11, "below_conduction_edge_in_hse06_ev": 0.23, "above_valence_edge_in_r2scan_ev": 4.19}, {"charges": "0/−1", "above_valence_edge_in_hse06_ev": 5.27, "below_conduction_edge_in_hse06_ev": 0.07, "above_valence_edge_in_r2scan_ev": 4.47}], "vertical_levels": [{"from_charge": "0", "to_charge": "+1", "above_valence_edge_in_hse06_ev": 3.45, "below_conduction_edge_in_hse06_ev": 1.89}], "u_by_charge_in_hse06_ev": {"0": 0.16}, "states_in_hse06": [{"charge": "+1", "unpaired_electrons": 0, "lowest_of_the_charges_tried_at_fermi_levels": "below 5.11 eV", "formation_energy_in_r2scan_ev": -2.62, "correction_included_in_hse06_ev": 0.43, "bonds_of_the_added_Zr": "O at 1.95, O at 1.98, O at 2.02, O at 2.07, O at 2.28, O at 2.45 Å", "unpaired_electrons_tried_in_either_method": [0], "starts": {"HSE06": 1, "r²SCAN": 7}, "largest_force_ev_per_angstrom": 0.042, "relaxed_positions_of_atoms_that_moved_over_0.15_angstrom": {"Al1": [1.07, 9.73, 3.81], "Al7": [3.07, 1.35, 1.5], "Al8": [2.64, 9.35, 6.67], "Al20": [2.6, 7.44, 1.54], "Al21": [6.82, 7.79, 2.35], "Al22": [9.89, 7.71, 3.2], "Al24": [5.03, 3.35, 7.11], "Al27": [3.08, 1.37, 8.73], "Mg39": [3.89, 8.69, 4.21], "Mg40": [5.54, 2.71, 1.4], "Mg44": [3.61, 1.25, 5.26], "O46": [8.18, 7.51, 3.43], "O55": [3.51, 3.06, 8.02], "O60": [3.59, 3.0, 1.53], "O65": [2.46, 0.7, -0.05], "O70": [3.28, 0.51, 7.18], "O83": [4.71, 0.86, 9.34], "O89": [2.28, 10.02, 5.09], "O94": [5.29, 7.44, 3.3], "O96": [2.39, 8.68, 2.75], "O97": [5.16, 2.54, 5.54], "O100": [1.65, 0.92, 2.45], "O102": [-0.19, 9.24, 2.45], "Zr105": [1.05, 9.73, 0.99]}}, {"charge": "0", "unpaired_electrons": 1, "carriers": "on or beside the defect", "lowest_of_the_charges_tried_at_fermi_levels": "above 5.11 eV and below 5.27 eV", "formation_energy_in_r2scan_ev": 1.58, "bonds_of_the_added_Zr": "O at 1.98, O at 2.06, O at 2.07, O at 2.08, O at 2.50, O at 2.74 Å", "atoms_with_most_spin": [{"atom": "Zr105", "spin": 0.48}], "unpaired_electrons_tried_in_either_method": [1], "starts": {"HSE06": 2, "r²SCAN": 9}, "largest_force_ev_per_angstrom": 0.037, "relaxed_positions_of_atoms_that_moved_over_0.15_angstrom": {"Al1": [1.07, 9.8, 3.7], "Al6": [5.81, 3.59, 4.12], "Al7": [3.09, 1.39, 1.58], "Al8": [2.62, 9.36, 6.66], "Al20": [2.65, 7.43, 1.58], "Al21": [6.78, 7.81, 2.36], "Al22": [9.83, 7.8, 3.12], "Al24": [5.01, 3.34, 7.13], "Al27": [3.06, 1.35, 8.75], "Mg39": [3.85, 8.74, 4.22], "Mg40": [5.56, 2.73, 1.43], "Mg44": [3.57, 1.26, 5.22], "O46": [8.13, 7.57, 3.43], "O48": [1.29, 7.56, 0.47], "O53": [0.05, 6.36, 2.52], "O55": [3.5, 3.06, 8.04], "O60": [3.63, 3.04, 1.61], "O65": [2.5, 0.79, 0.01], "O70": [3.23, 0.55, 7.14], "O73": [9.95, 10.62, 10.38], "O76": [9.61, 4.53, 1.11], "O83": [4.7, 0.81, 9.29], "O89": [2.26, 10.0, 5.06], "O90": [4.7, 0.74, 1.62], "O94": [5.25, 7.45, 3.31], "O96": [2.43, 8.73, 2.71], "O97": [5.15, 2.54, 5.56], "O100": [1.74, 1.06, 2.62], "O102": [-0.15, 9.27, 2.31], "Zr105": [1.16, 9.62, 0.75]}}, {"charge": "−1", "unpaired_electrons": 0, "carriers": "on or beside the defect", "lowest_of_the_charges_tried_at_fermi_levels": "above 5.27 eV", "formation_energy_in_r2scan_ev": 6.05, "correction_included_in_hse06_ev": 0.0, "bonds_of_the_added_Zr": "O at 1.98, O at 1.98, O at 2.06, O at 2.08, O at 2.49 Å", "other_minima": [{"uncorrected_energy_over_this_in_hse06_ev": 0.48, "unpaired_electrons": 2, "carriers": "some trapped elsewhere in the film"}], "unpaired_electrons_tried_in_either_method": [0, 2], "starts": {"HSE06": 2, "r²SCAN": 13}, "largest_force_ev_per_angstrom": 0.02, "relaxed_positions_of_atoms_that_moved_over_0.15_angstrom": {"Al1": [1.05, 9.81, 3.71], "Al2": [0.5, 5.32, 6.11], "Al6": [5.8, 3.64, 4.08], "Al7": [3.1, 1.39, 1.71], "Al8": [2.58, 9.35, 6.67], "Al13": [-0.09, 8.21, 6.17], "Al20": [2.68, 7.44, 1.57], "Al21": [6.73, 7.81, 2.36], "Al22": [9.76, 7.83, 3.07], "Al27": [2.76, 0.65, 8.86], "Al28": [1.73, 2.76, 7.05], "Mg36": [1.45, 7.56, 8.99], "Mg39": [3.83, 8.76, 4.24], "Mg40": [5.56, 2.74, 1.44], "Mg44": [3.53, 1.26, 5.16], "O46": [8.07, 7.63, 3.43], "O47": [6.35, 2.19, 3.17], "O48": [1.28, 7.52, 0.51], "O53": [-0.14, 6.3, 2.55], "O55": [3.37, 3.32, 7.76], "O57": [1.34, 1.86, 8.62], "O60": [3.64, 3.05, 1.69], "O63": [0.81, 4.28, 7.47], "O64": [10.16, 4.55, 4.72], "O65": [2.49, 0.71, 0.23], "O70": [3.11, 0.65, 7.05], "O73": [9.92, 10.58, 10.33], "O76": [9.76, 4.44, 1.01], "O81": [9.27, 2.99, 2.87], "O83": [4.56, 0.63, 9.23], "O84": [0.41, 1.98, 6.13], "O87": [1.22, 8.44, 7.23], "O88": [9.31, 2.96, 9.61], "O89": [2.27, 9.9, 5.04], "O90": [4.75, 0.8, 1.6], "O91": [6.21, 2.66, 8.1], "O94": [5.21, 7.46, 3.29], "O96": [2.43, 8.77, 2.66], "O97": [5.19, 2.58, 5.51], "O99": [0.26, 8.27, 4.5], "O100": [1.8, 1.11, 2.81], "O102": [-0.15, 9.28, 2.28], "O104": [9.82, 6.63, 6.52], "Zr105": [1.13, 9.58, 0.7]}}]}